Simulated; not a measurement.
{"material": "amorphous SiO₂/largely crystalline HfO₂ with an oxide layer of 75% V and 25% Ti", "family": "dipole layers between amorphous silica and largely crystalline hafnia", "design": {"dopant": "V", "codopant": "Ti", "share": 25}, "added_cations_1e14_per_cm2": {"Ti": 1.81, "V": 5.44}, "method": "Learned potentials made this structure. NEP89 quenched the two films, and PET-MAD relaxed them, and then, with every mass set to 25 u, melted the middle of the stack at 5000 K, held it at 3200 K for 4.5 ps, cooled it to 1400 K in 9 ps and then to 100 K, and relaxed it. r²SCAN at 500 eV (PAW, Γ point, dipole correction) then relaxed it for up to 12 steps, towards 0.12 eV/Å. Atoms tagged 0 stayed where the potentials put them, and those tagged 2 moved as one body. The undoped stacks' and crystalline oxides' values were calculated beforehand in the DFT code, with the same PAW files. A threshold shift is the vacuum step of a blank, which is the same stack with a layer of HfO₂, less this stack's.", "check_against_measurements": "This method missed its check: for six elements, differences between mean shifts were 0.32 V off, where 0.25 was allowed and predicting no change gives 0.44. That supports a large change's direction, and not its size. The other quantities are unchecked. Measured with Ti alone, in other stacks: about +0.25 V for 1 nm of its oxide (Maeng et al., Applied Physics Letters 96, 082905, 2010). No measured shift was compared for V.", "limits": "There is no silicon channel, gate metal or fixed charge, and the layer was put at the interface by hand. The potentials have no explicit long-range electrostatics. PET-MAD's energies favour large dipoles more than r²SCAN's do, so it probably exaggerates differences between layers. The slab's free faces can set its gap. The melt's height is fixed by an assumed volume for each oxide, which the added thickness mostly repeats.", "note": "This is one small glass. Its step scatters from glass to glass by 0.6 to 1.2 V, depending on the layer, so only the mean of many is a prediction. A state's shares are as the DFT code divides it among the atoms, and another division would give other shares.", "zero_of_the_shifts": "The blank only adds HfO₂ to HfO₂, which should shift nothing, yet its vacuum step lies 0.26 ± 0.05 V from that of the stack with no layer, for an unknown cause. So the zero of these shifts is unsure by about that much, and those from the blank were mostly more negative than the measured ones. This layer's mean shift is negative from the blank and positive from the stack with no layer, so the calculation doesn't show which way it moves a threshold.", "threshold_shift_of_all_cells_V": {"mean": -0.222, "standard_error": 0.061, "cells": 125, "mean_from_the_stack_with_no_layer": 0.061}, "r2SCAN": {"vacuum_step_hafnia_less_silica_eV": -0.653, "slab_gap_eV": 1.793, "highest_filled_state_shares": {"O": 0.96, "Si": 0.0, "Hf": 0.04, "V": 0.0, "Ti": 0.0}, "lowest_empty_state_shares": {"O": 0.27, "Si": 0.0, "Hf": 0.0, "V": 0.7, "Ti": 0.03}, "threshold_shift_V": -0.73, "largest_force_left_eV_per_angstrom": 0.095, "dopants": {"Ti": {"effective_coordination_number": 3.87, "oxygen_bond_angstrom": 1.834, "share_of_its_oxygens_on_Si": 0.0, "share_of_its_oxygens_on_Hf": 0.38}, "V": {"effective_coordination_number": 3.98, "oxygen_bond_angstrom": 1.726, "share_of_its_oxygens_on_Si": 0.13, "share_of_its_oxygens_on_Hf": 0.43}}, "Si_O_Si_bridges": 44, "oxygens_on_one_Si": 8, "O_O_bonds": 0}, "structure_from_the_learned_potentials": {"cell_angstrom": [10.5, 10.5, 30.0], "elements": "O O O O O O O O Si O Si O O O Si O Si O O Si O Si O O Si Si Si O O O Si O O O Si O Si O O O Si O O O O O O O O Si Si Si Si O Si O O O O Si O O Si O Si O Si O O O Si Si Hf O O Hf Hf O O O O Hf O O O O O Hf O Hf O O O O Hf O O Hf O Hf O Hf O O O O O O Hf O O O O Hf Hf Hf O Hf O O Hf O O O Hf O Hf O O O Hf Hf O O Hf O Hf O O O Hf O Hf O O O O O V V O Ti O V O V O O V O O O O Ti O O O O O V O", "tags": "001010101101101100101000000111100101010101101000101000101111001110101011212122221212212111121121211212122211222212112122112122122122112111121211111111111111111111111111111", "positions_angstrom": [[5.346, 7.885, 5.609], [6.791, 5.822, 6.01], [5.102, 4.332, 14.446], [0.037, 2.566, 6.825], [6.813, 7.026, 11.632], [3.437, 4.273, 8.244], [8.661, 5.171, 12.23], [1.665, 0.792, 5.857], [5.916, 0.156, 12.054], [8.855, 10.036, 10.127], [1.586, 2.216, 6.619], [7.258, 5.059, 9.952], [6.388, 0.38, 10.512], [2.336, 8.826, 7.356], [7.381, 10.124, 9.447], [1.647, 3.39, 9.952], [7.77, 0.373, 6.458], [4.191, 5.452, 5.986], [6.24, 4.451, 12.184], [1.474, 7.513, 7.832], [3.774, 3.851, 12.271], [8.383, 5.905, 6.279], [7.542, 0.557, 8.054], [5.347, 9.317, 7.806], [9.937, 8.491, 6.069], [5.214, 8.133, 8.92], [2.143, 9.734, 5.994], [0.44, 3.925, 12.103], [5.359, 9.136, 12.356], [4.756, 1.258, 12.359], [10.01, 10.434, 11.183], [5.153, 6.782, 8.005], [8.458, 3.424, 8.145], [2.226, 1.87, 11.997], [2.932, 2.97, 9.059], [7.125, 0.419, 13.072], [5.375, 6.476, 6.408], [6.787, 8.588, 9.411], [8.534, 5.994, 7.904], [2.175, 7.312, 12.147], [9.028, 3.075, 6.647], [4.612, 6.442, 12.655], [9.851, 4.703, 9.901], [8.937, 9.77, 6.159], [10.441, 6.721, 11.305], [9.098, 7.178, 5.533], [3.725, 9.862, 5.554], [1.899, 6.135, 7.052], [2.604, 7.31, 17.469], [8.52, 4.809, 9.015], [5.3, 7.63, 11.764], [2.922, 4.879, 6.813], [5.168, 9.394, 6.177], [10.449, 7.977, 7.524], [3.402, 5.931, 17.572], [0.84, 8.941, 5.29], [4.485, 7.813, 10.322], [10.48, 1.462, 10.803], [0.674, 9.288, 11.042], [1.018, 2.619, 11.222], [6.382, 10.398, 5.744], [2.355, 1.893, 8.006], [1.147, 7.737, 10.945], [4.029, 2.368, 10.078], [4.883, 4.837, 12.946], [8.192, 1.866, 5.95], [3.761, 2.327, 11.697], [2.261, 3.598, 6.022], [1.678, 7.385, 9.442], [8.988, 4.465, 5.795], [10.058, 5.169, 11.433], [7.248, 5.474, 11.511], [3.902, 2.433, 24.284], [6.285, 6.468, 18.863], [2.613, 4.186, 24.654], [6.344, 7.004, 17.048], [1.236, 4.184, 23.185], [0.114, 9.435, 22.888], [7.894, 5.928, 22.694], [7.888, 9.43, 22.693], [3.684, 5.834, 19.177], [3.898, 9.433, 24.285], [3.661, 0.64, 20.866], [5.367, 5.934, 22.887], [5.053, 7.683, 24.706], [2.463, 1.385, 18.56], [2.64, 9.433, 22.702], [4.839, 10.293, 17.536], [7.434, 3.47, 17.33], [1.624, 3.963, 19.178], [3.568, 9.479, 19.07], [7.858, 7.682, 24.646], [5.437, 1.759, 18.898], [1.134, 9.397, 19.304], [1.236, 7.686, 23.186], [0.888, 7.649, 21.099], [2.608, 0.683, 24.656], [4.99, 9.378, 20.708], [1.209, 0.174, 14.735], [3.904, 5.933, 24.282], [8.896, 0.484, 20.826], [6.487, 4.184, 23.18], [6.091, 9.604, 19.081], [10.299, 7.686, 24.71], [5.054, 4.183, 24.707], [2.61, 7.686, 24.658], [0.228, 2.635, 18.979], [1.067, 5.968, 19.266], [9.147, 9.433, 24.277], [2.644, 5.937, 22.701], [0.116, 2.435, 22.888], [5.363, 9.435, 22.89], [5.81, 4.218, 21.032], [9.149, 2.434, 24.278], [7.327, 0.842, 19.362], [3.581, 3.823, 15.589], [5.05, 0.684, 24.709], [4.807, 2.452, 20.641], [7.857, 0.686, 24.642], [10.297, 0.684, 24.706], [2.314, 7.674, 19.478], [1.83, 3.226, 14.801], [7.86, 4.186, 24.655], [6.254, 7.771, 21.148], [6.48, 0.685, 23.177], [7.891, 2.442, 22.694], [10.01, 9.373, 20.555], [0.119, 5.936, 22.893], [10.301, 4.182, 24.708], [6.192, 0.696, 21.115], [1.234, 0.684, 23.184], [9.148, 5.932, 24.28], [8.988, 10.196, 18.517], [8.998, 7.752, 20.213], [6.483, 7.685, 23.176], [3.806, 7.668, 20.82], [5.257, 6.126, 20.509], [5.339, 8.642, 16.658], [0.961, 0.773, 20.976], [2.642, 2.431, 22.703], [10.032, 6.104, 20.546], [5.364, 2.435, 22.889], [9.778, 2.344, 20.681], [0.381, 4.175, 21.035], [2.926, 5.651, 14.497], [7.357, 2.151, 14.796], [2.555, 4.522, 17.288], [4.711, 5.71, 16.651], [2.3, 0.345, 19.763], [1.834, 6.665, 13.803], [8.083, 2.62, 19.783], [0.204, 3.815, 14.481], [6.843, 0.615, 17.111], [8.69, 4.641, 17.247], [8.038, 8.336, 16.768], [1.656, 9.56, 15.75], [9.99, 4.094, 16.182], [3.076, 10.151, 16.466], [9.015, 9.644, 16.884], [9.12, 5.202, 18.8], [3.151, 3.395, 20.194], [1.823, 8.069, 14.755], [4.652, 2.234, 16.199], [6.502, 2.23, 16.32], [7.908, 5.841, 16.366], [9.536, 0.032, 12.728], [0.158, 9.151, 16.732], [9.672, 2.387, 13.853], [8.92, 0.144, 15.374], [8.583, 1.011, 13.944], [0.408, 5.707, 13.974]]}, "structure_after_r2SCAN": {"cell_angstrom": [10.5, 10.5, 30.0], "elements": "O O O O O O O O Si O Si O O O Si O Si O O Si O Si O O Si Si Si O O O Si O O O Si O Si O O O Si O O O O O O O O Si Si Si Si O Si O O O O Si O O Si O Si O Si O O O Si Si Hf O O Hf Hf O O O O Hf O O O O O Hf O Hf O O O O Hf O O Hf O Hf O Hf O O O O O O Hf O O O O Hf Hf Hf O Hf O O Hf O O O Hf O Hf O O O Hf Hf O O Hf O Hf O O O Hf O Hf O O O O O V V O Ti O V O V O O V O O O O Ti O O O O O V O", "tags": "001010101101101100101000000111100101010101101000101000101111001110101011212122221212212111121121211212122211222212112122112122122122112111121211111111111111111111111111111", "positions_angstrom": [[5.346, 7.885, 5.609], [6.791, 5.822, 6.01], [4.888, 4.614, 14.549], [0.037, 2.566, 6.825], [6.722, 7.028, 11.592], [3.437, 4.273, 8.244], [8.636, 5.258, 12.221], [1.665, 0.792, 5.857], [5.81, 0.175, 12.011], [8.716, 10.176, 10.241], [1.586, 2.216, 6.619], [7.25, 5.0, 9.978], [6.198, 0.372, 10.44], [2.336, 8.826, 7.356], [7.302, 10.157, 9.455], [1.643, 3.434, 9.932], [7.77, 0.373, 6.458], [4.191, 5.452, 5.986], [6.218, 4.516, 12.313], [1.474, 7.513, 7.832], [3.759, 3.868, 12.32], [8.383, 5.905, 6.279], [7.542, 0.557, 8.054], [5.347, 9.317, 7.806], [9.937, 8.491, 6.069], [5.214, 8.133, 8.92], [2.143, 9.734, 5.994], [0.415, 4.039, 12.092], [5.297, 9.149, 12.351], [4.646, 1.246, 12.38], [9.913, 10.6, 11.232], [5.153, 6.782, 8.005], [8.458, 3.424, 8.145], [2.143, 1.948, 12.014], [2.932, 2.97, 9.059], [7.066, 0.472, 12.954], [5.375, 6.476, 6.408], [6.784, 8.589, 9.414], [8.534, 5.994, 7.904], [2.064, 7.567, 12.182], [9.028, 3.075, 6.647], [4.491, 6.478, 12.595], [9.848, 4.767, 9.901], [8.937, 9.77, 6.159], [10.382, 6.832, 11.258], [9.098, 7.178, 5.533], [3.725, 9.862, 5.554], [1.899, 6.135, 7.052], [2.234, 7.731, 17.543], [8.52, 4.809, 9.015], [5.223, 7.654, 11.742], [2.922, 4.879, 6.813], [5.168, 9.394, 6.177], [10.449, 7.977, 7.524], [3.0, 6.336, 17.69], [0.84, 8.941, 5.29], [4.434, 7.858, 10.293], [10.4, 1.602, 10.78], [0.55, 9.429, 11.018], [0.968, 2.726, 11.216], [6.382, 10.398, 5.744], [2.355, 1.893, 8.006], [1.06, 7.89, 10.924], [3.996, 2.39, 10.118], [4.811, 4.912, 12.983], [8.192, 1.866, 5.95], [3.692, 2.357, 11.733], [2.261, 3.598, 6.022], [1.647, 7.472, 9.455], [8.988, 4.465, 5.795], [10.035, 5.275, 11.425], [7.201, 5.486, 11.521], [3.4, 2.918, 24.374], [5.843, 6.909, 18.974], [2.11, 4.671, 24.744], [5.968, 7.422, 17.164], [0.734, 4.67, 23.274], [-0.388, 9.92, 22.978], [7.392, 6.413, 22.783], [7.386, 9.915, 22.783], [3.24, 6.256, 19.296], [3.396, 9.918, 24.375], [3.192, 1.116, 20.96], [4.865, 6.419, 22.976], [4.55, 8.168, 24.795], [1.926, 1.845, 18.633], [2.138, 9.918, 22.791], [4.441, 10.729, 17.588], [7.237, 3.687, 17.22], [1.158, 4.41, 19.25], [3.132, 9.979, 19.143], [7.356, 8.167, 24.736], [4.974, 2.21, 18.982], [0.691, 9.864, 19.402], [0.733, 8.171, 23.276], [0.43, 8.109, 21.179], [2.105, 1.168, 24.746], [4.552, 9.871, 20.778], [0.801, 0.58, 14.881], [3.402, 6.418, 24.372], [8.427, 0.949, 20.853], [5.985, 4.67, 23.269], [5.676, 10.092, 19.16], [9.797, 8.171, 24.799], [4.552, 4.669, 24.796], [2.108, 8.171, 24.747], [-0.265, 3.105, 19.075], [0.625, 6.443, 19.318], [8.645, 9.918, 24.367], [2.142, 6.422, 22.79], [-0.386, 2.92, 22.978], [4.861, 9.92, 22.979], [5.321, 4.694, 21.128], [8.646, 2.919, 24.368], [6.875, 1.349, 19.405], [3.319, 4.268, 15.73], [4.548, 1.169, 24.798], [4.349, 2.918, 20.72], [7.355, 1.171, 24.732], [9.795, 1.169, 24.796], [1.875, 8.149, 19.535], [1.595, 3.62, 14.913], [7.358, 4.672, 24.745], [5.779, 8.259, 21.233], [5.978, 1.17, 23.266], [7.388, 2.927, 22.784], [9.58, 9.847, 20.675], [-0.383, 6.421, 22.983], [9.799, 4.668, 24.798], [5.733, 1.183, 21.192], [0.731, 1.17, 23.274], [8.646, 6.417, 24.37], [8.573, 10.739, 18.505], [8.574, 8.243, 20.238], [5.98, 8.17, 23.266], [3.341, 8.157, 20.882], [4.792, 6.602, 20.617], [4.967, 9.051, 16.755], [0.491, 1.242, 21.06], [2.14, 2.916, 22.792], [9.598, 6.59, 20.58], [4.862, 2.92, 22.978], [9.286, 2.831, 20.775], [-0.101, 4.667, 21.106], [2.728, 6.102, 14.584], [6.991, 2.282, 14.628], [2.154, 4.934, 17.386], [4.323, 6.063, 16.783], [1.838, 0.818, 19.854], [1.591, 7.009, 13.832], [7.59, 3.129, 19.892], [-0.046, 4.119, 14.534], [6.402, 1.041, 17.118], [8.327, 5.026, 17.199], [7.701, 8.674, 16.985], [1.27, 9.904, 15.813], [9.694, 4.59, 16.152], [2.691, 10.495, 16.517], [8.667, 10.004, 16.975], [8.721, 5.624, 18.737], [2.669, 3.82, 20.265], [1.361, 8.438, 14.73], [4.303, 2.612, 16.267], [6.175, 2.568, 16.169], [7.408, 6.165, 16.36], [9.501, 0.294, 12.788], [-0.184, 9.504, 16.85], [9.409, 2.666, 13.97], [8.554, 0.375, 15.396], [8.381, 1.232, 13.928], [0.234, 5.945, 13.888]]}, "run_times": ["melt and quench of 2 cells with the learned potential PET-MAD, 64 runs (171 atoms): 2,806 to 5,474 s each on 4 vCPUs (AMD EPYC, Intel Xeon).", "r²SCAN relaxation, 127 runs (171 atoms): 115 to 875 s each on 16 vCPUs (AMD EPYC, Intel Xeon).", "HSE06 single point, 4 runs (171 atoms): 516 to 1,240 s each on 16 vCPUs (AMD EPYC, Intel Xeon)."]}